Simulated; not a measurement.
{"formula": "NaCr2MoF8", "space_group": "C2/m", "property": "magnetic ordering temperature, exchange couplings and magnons", "method": {"name": "r²SCAN+U (U = 1 eV on Cr and 2.7 eV on Mo) fit to collinear orders' energies, with a classical Monte Carlo", "program": "The DFT code and UppASD 6.0.2", "known_error": "On oxides and fluorides with a U it was mostly too low, and came within a quarter of the measured ordering temperature for 7 of 9 in our first test but only 1 of 11 in a second, where it gave 0.1 to 2 times the measured one, and it was far too high for a ferromagnetic iodide."}, "notes": ["The couplings are from the energies of collinear orders, with the relaxed crystal held. 14 runs were made, in cells of up to 24 atoms. The k-meshes have 32 to 64 points.", "The magnons are from linear spin-wave theory without anisotropy.", "The Curie–Weiss temperature is much rougher than an ordering temperature, and can have the wrong sign where couplings compete.", "A coupling's neighbours are the number of such pairs that an atom of its first site has, on average.", "With a U the couplings and magnons may still be too strong. Classical spins order too low, which can hide that in the temperature.", "The remaining notes are on the crystal's structure and ground state.", "The gap in r²SCAN+U may be too narrow, but a U on Mo or W can also open a gap in a crystal that is really a metal.", "r²SCAN+U can choose the wrong magnetic order, or give one to a crystal that really has none."], "caution": "The crystal's structure or ground state is in some doubt; see the notes after the results.", "structure": {"cell": {"a": 7.04, "b": 6.728, "c": 6.878, "beta": 94.9}, "sites": [["Na", "2a", 0, 0, 0], ["Cr", "4i", 0.4914, 0, 0.757], ["Mo", "2c", 0, 0, 0.5], ["F", "4i", 0.2958, 0, 0.5259], ["F", "4i", 0.3148, 0, 0.0255], ["F", "8j", 0.0013, 0.2015, 0.7276]], "relaxed_in": "r²SCAN+U (U = 1 eV on Cr and 2.7 eV on Mo)", "starting_structure": "a calculated one from the Alexandria database"}, "values": {"neel_temperature_K": 30, "mean_field_temperature_K": 46, "curie_weiss_temperature_K": 6.0, "model_keeps_the_order": true, "magnon_bandwidth_meV": 9.2, "fastest_magnon_speed_km_per_s": 1.2, "slowest_magnon_speed_km_per_s": 0.71, "mean_spins_with_what_they_induce_μB": {"Cr": 4.0, "Mo": 3.0}, "chief_couplings": [{"pair": "Cr–Cr", "distance_Å": 3.33, "neighbours": 1, "spins": "parallel", "J_meV": 3.17}, {"pair": "Cr–Cr", "distance_Å": 3.55, "neighbours": 1, "spins": "parallel", "J_meV": 2.79}, {"pair": "Cr–Cr", "distance_Å": 4.87, "neighbours": 4, "spins": "opposed", "J_meV": 0.09}, {"pair": "Cr–Mo", "distance_Å": 3.75, "neighbours": 1, "spins": "parallel", "J_meV": 0.43}, {"pair": "Cr–Mo", "distance_Å": 3.8, "neighbours": 2, "spins": "opposed", "J_meV": -2.25}, {"pair": "Cr–Mo", "distance_Å": 4.13, "neighbours": 1, "spins": "parallel", "J_meV": 1.19}]}, "ground_state": {"method": "r²SCAN+U", "program": "dft", "energy_above_hull_meV_per_atom": 87, "magnetic_order": "antiferromagnetic"}, "notes_on_the_results": {"notes": ["They are fitted to E = −Σ J e·e over pairs of unit vectors, so a positive J favours parallel spins. There are 7 couplings, out to 4.9 Å, which take in those of longer bonds. Of the couplings, 1 is too small to tell from none, and taken as none. The fit misses the energies by 0.05 meV per spin, where those energies span 10 meV per spin.", "All of one atom's couplings add up to: Cr +11.7, Mo +12.3 meV. In such a sum each counts as positive where it favours this order. In the model, parallel spins lie 5.8 meV per spin above this order, with the structure held.", "In the model this order is stable against every small turn, so no spiral, canting or other order lies lower.", "With the same couplings, quantum spins that all had one S would have mean-field and Curie–Weiss temperatures (S + 1)/S times as large as these classical ones. But the model's moments differ in size, and if the real spins do too, no such factor holds.", "The remaining notes are on the crystal's structure and ground state.", "The lowest calculated mixture of competing phases rests on the fitted energy of Mo, with which that metal's compounds are usually off by 0.1 eV for each of its atoms, and seldom by over 0.3. Alloys and other metal-rich compounds of Mo are left out in r²SCAN+U, and one of them might lower the mixture."]}, "run_times": {"this_property": ["r²SCAN+U single point, 7 runs (24 atoms, 36 k-points, spin-polarised): 10 to 18 s each on 16 vCPUs (Intel Xeon), summing to 98 s.", "r²SCAN+U single point, 7 runs (spin-polarised): from 22 s (12 atoms, 64 k-points) to 51 s (24 atoms, 32 k-points) on 4 vCPUs (Intel Xeon), summing to 4.5 min.", "UppASD, classical Heisenberg Monte Carlo temperature scan with the model's ground state and spin waves (6 spins and 28 couplings per cell, supercells of some thousands of spins): 26 s on 16 vCPUs (AMD EPYC).", "Together these used 51 vCPU-minutes."]}}